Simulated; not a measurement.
{"formula": "PNH2F2", "space_group": "P2_1/c", "property": "electric field gradients and quadrupole couplings", "method": {"name": "r²SCAN+rVV10", "program": "dft", "known_error": "In our tests on 74 crystals, 83 quadrupole couplings of various elements lay typically 10% from the measured ones, and within 25% four times in five, though small ones can be far off."}, "notes": ["The gradients are for atoms at rest. Vzz is the tensor's principal value of largest size. A coupling is the size of eQVzz/h, for the isotope's tabulated quadrupole moment Q (Stone, IAEA, INDC(NDS)-0833, 2021). A site's number counts its element's sites in the structure's order.", "Our tests had no ²H, and no ¹⁴N in a molecule. Where water or a CH₃, NH₃ or NH₄ group turns, a measured coupling is an average, and can be far smaller.", "The remaining notes are on the crystal's structure and ground state.", "In a crystal of molecules, the gap in r²SCAN+rVV10 was typically 35 to 45% narrower than by G₀W₀ in our tests."], "structure": {"cell": {"a": 5.133, "b": 12.223, "c": 4.73, "beta": 114.42}, "sites": [["P", "4e", 0.221, 0.0848, 0.3621], ["N", "4e", 0.0659, 0.6629, 0.2647], ["H", "4e", 0.0817, 0.7265, 0.4116], ["H", "4e", 0.255, 0.6243, 0.3178], ["F", "4e", 0.3055, 0.0846, 0.0665], ["F", "4e", 0.4551, 0.1755, 0.5447]], "relaxed_in": "r²SCAN+rVV10", "starting_structure": "a measured one from the Crystallography Open Database"}, "values": {"sites": {"P": {"Vzz_1e21_V_per_m2": -18.4, "asymmetry": 0.29}, "N": {"Vzz_1e21_V_per_m2": -7.09, "asymmetry": 0.09, "Vzz_axis": "at 81° to the line to its nearest atom, an H", "isotope": "14N", "quadrupole_coupling_size_MHz": 3.51, "highest_NQR_line_MHz": 2.71}, "H1": {"Vzz_1e21_V_per_m2": 3.27, "asymmetry": 0.13, "isotope": "2H", "quadrupole_coupling_size_MHz": 0.226, "highest_NQR_line_MHz": 0.177}, "H2": {"Vzz_1e21_V_per_m2": 3.62, "asymmetry": 0.14, "isotope": "2H", "quadrupole_coupling_size_MHz": 0.25, "highest_NQR_line_MHz": 0.196}, "F1": {"Vzz_1e21_V_per_m2": 15.9, "asymmetry": 0.13}, "F2": {"Vzz_1e21_V_per_m2": 16.6, "asymmetry": 0.08}}}, "ground_state": {"method": "r²SCAN+rVV10", "program": "dft", "energy_above_hull_meV_per_atom": 130, "magnetic_order": "none"}, "notes_on_the_results": {"notes": ["Among the atoms of N, Vzz lies along 2 different directions.", "By Löwdin's projections, N's p orbital along the axis of Vzz holds 1.74 electrons, and the two across it 1.34 each on average. These counts move charge from anions to cations, so they compare only between sites with like neighbours, and to about 0.03 electron. In our tests such counts followed large changes of a gradient, but not always those of about 10%.", "The remaining notes are on the crystal's structure and ground state.", "Its volume ends 9% smaller than in the measured structure from which it began. The calculation leaves out thermal and zero-point expansion."]}, "run_times": {"this_property": ["r²SCAN+rVV10 single point with electric field gradients (24 atoms, 168 k-points): 16 s on 16 vCPUs (AMD EPYC).", "r²SCAN+rVV10 single point (24 atoms, 168 k-points): 13 s on 16 vCPUs (AMD EPYC).", "Together these used 7.7 vCPU-minutes."]}}